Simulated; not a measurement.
{"reaction": "PMe2(tBu) → PMe2 + tBu", "what": "Loss of tBu from (tert-butyl)dimethylphosphine as a radical, in the gas", "ligands": {"Me": "methyl", "tBu": "tert-butyl"}, "about": "Each species is calculated as one uncharged molecule in vacuum, in its lowest form found, whatever its form in a real solid, liquid or vapour. Molecules are chosen to fill series, and some have never been made.", "series": ["Loss of tBu from MMe2(tBu) as a radical, in the gas", "Loss of X from PMe2X as a radical, in the gas", "Loss of tBu from P(tBu)Z2 as a radical, in the gas"], "method": {"program": "The DFT code, in Gaussian basis sets, with all electrons and scalar relativity (X2C).", "structures": "Shapes, conformers and spins were searched with the learned potential OrbMol-v2. The lowest few of each spin were then relaxed in PBE0-D3(BJ), which also gave the harmonic vibrations. That used x2c-TZVPPall on C and H, and the energies' basis on other atoms.", "energies": "Single points on those structures, each with a search for lower electronic states, in x2c-TZVPPall (quadruple zeta from K on) with added diffuse functions, and with no counterpoise correction. Open shells are unrestricted, and so is a singlet where that lowers it. Each species has the spin that is lowest in ωB97M-V, which is the main method. ωB97M(2) is a double hybrid.", "CCSD(T)": "On restricted Hartree–Fock orbitals, in x2c-TZVPPall, plus MP2's change on going to x2c-QZVPPall with added diffuse functions. Hf to Hg instead have cc-pwCVTZ-PP and cc-pwCVQZ-PP, with core potentials. The valence is correlated, with any shells just under it, and the rest is frozen. It isn't extrapolated to a complete basis.", "thermal_terms": "An ideal gas at 1 bar, of rigid rotors with PBE0-D3(BJ)'s unscaled harmonic vibrations. The entropy of modes under about 100 cm⁻¹ is damped by Grimme's formula. Only one conformer counts, so entropies and free energies of floppy molecules are rough. All the methods share these terms, and the spin–orbit shift.", "charges_and_bond_orders": "Intrinsic charges and spin populations come from the DFT code's own form of intrinsic atomic orbitals, and bond orders are Wiberg–Mayer indices in similar orbitals.", "spin_orbit_coupling": "Only degenerate radicals' first-order lowering is counted, from their PBE0 orbitals, or for a free atom from the DFT code's built-in PBE atom."}, "check_against_measurements": "On 36 measured main-group bond enthalpies (nearly all to H, halogens or alkyls, and none of them to Ga or In), ωB97M-V is off by a mean of 10 kJ/mol (3.1%), and passes the marks that were set beforehand. Its changes between like molecules are 18% off, and 40 of the 40 clear ones have the right sign. The other methods' mean errors are PBE0-D3(BJ) 4.7% on 39, r²SCAN-D4 5.4% on 39, ωB97M(2) 3.3%, CCSD(T) 3.3% on 38. Cases that the two ωB97M functionals were probably fitted to don't count for those.", "check_of_the_search": "Of 139 random reactions that were searched again, with 2.5 times the effort and other random starts, 0 of 263 species and 2 of 32 saddles came out over 4 kJ/mol lower. The largest fall in a barrier was 41 kJ/mol (13%). The reaction enthalpies moved by a mean of 0.1 kJ/mol (0.04%). That leaves out 1 whose repeat hadn't ended.", "products_less_reactants": {"enthalpy_at_298_K_kJ_per_mol": {"ωB97M-V": 279.2, "PBE0-D3(BJ)": 257.7, "r²SCAN-D4": 239.1, "ωB97M(2)": 286.1, "CCSD(T)": 280.6}, "agreement": "The 5 values agree on its sign. They span 47 kJ/mol, or 17% of ωB97M-V's.", "its_parts_kJ_per_mol": {"ωB97M-V electronic energy": 293.7, "spin–orbit shift": 0.0, "PBE0-D3(BJ) zero-point energy": -19.1, "heating to 298 K": 4.6}, "PBE0-D3(BJ)_entropy_at_298_K_J_per_mol_K": 204, "ωB97M-V_Gibbs_energy_at_1_bar_kJ_per_mol": {"298 K": 218, "500 K": 177, "700 K": 137}, "D3(BJ)_dispersion's_part_of_PBE0's_value_kJ_per_mol": 20.8}, "the_broken_bond_in_PBE0-D3(BJ)": {"ligand": "tBu", "distances_Å": {"P–C": 1.879}, "bond_order": 0.91, "relaxed_force_constant_N_per_m": 243, "ligand's_intrinsic_charge_e": -0.15, "ligand's_Bader_charge_e": -0.43, "electronic_energy_to_part_the_unrelaxed_fragments_kJ_per_mol": 311, "their_relaxation_afterwards_kJ_per_mol": {"the rest": -2, "the ligand": -38}}, "ceilings_on_the_rate": {"method": "A rough ceiling, as no path was searched: the equilibrium constant, times the rate at which the two products would rejoin if every collision of hard spheres 5 Å across did so, and at most kT/h. A barrier to rejoining, a change of spin or the need to line up makes the real rate lower, perhaps by powers of ten. It's the forward rate alone, in the high-pressure limit, so a small molecule at a reactor's pressure can be far slower, and a surface far faster. The rates aren't checked against measurements, and an error of 10 kJ/mol changes one 8-fold at 300 °C. The methods share their entropies, whose error can be tenfold too, and isn't in the spread.", "200 °C": {"log10_of_the_rate_per_s": {"ωB97M-V": -10.3, "PBE0-D3(BJ)": -7.9, "r²SCAN-D4": -5.9, "ωB97M(2)": -11.1, "CCSD(T)": -10.5}, "spread_across_methods_in_powers_of_ten": 5.2, "in_ωB97M-V": {"set_by": "the products' parting", "ΔH_kJ_per_mol": 278, "log10_of_the_prefactor_of_exp(−ΔH/RT)_per_s": 20.4}}, "300 °C": {"log10_of_the_rate_per_s": {"ωB97M-V": -5.0, "PBE0-D3(BJ)": -3.0, "r²SCAN-D4": -1.3, "ωB97M(2)": -5.6, "CCSD(T)": -5.1}, "spread_across_methods_in_powers_of_ten": 4.3, "in_ωB97M-V": {"set_by": "the products' parting", "ΔH_kJ_per_mol": 277, "log10_of_the_prefactor_of_exp(−ΔH/RT)_per_s": 20.3}}, "400 °C": {"log10_of_the_rate_per_s": {"ωB97M-V": -1.3, "PBE0-D3(BJ)": 0.4, "r²SCAN-D4": 1.9, "ωB97M(2)": -1.8, "CCSD(T)": -1.4}, "spread_across_methods_in_powers_of_ten": 3.7, "in_ωB97M-V": {"set_by": "the products' parting", "ΔH_kJ_per_mol": 276, "log10_of_the_prefactor_of_exp(−ΔH/RT)_per_s": 20.2}}}, "species": [{"species": "PMe2(tBu)", "name": "(tert-butyl)dimethylphosphine", "formula": "C6H15P", "spin": "singlet", "starts_relaxed": {"by the learned potential": 24, "by DFT, until clearly higher": 1}, "in_PBE0-D3(BJ)": {"bonds_to_the_centre": [{"ligand": "Me", "count": 2, "distances_Å": {"P–C": 1.84}, "bond_order": 0.98, "relaxed_force_constant_N_per_m": 288, "ligand's_intrinsic_charge_e": -0.19}, {"ligand": "tBu", "count": 1, "distances_Å": {"P–C": 1.879}, "bond_order": 0.91, "relaxed_force_constant_N_per_m": 243, "ligand's_intrinsic_charge_e": -0.15}], "angles_degrees": {"C–P–C": [99, 103]}, "centre's_charge_e": {"intrinsic": 0.53, "Bader": 1.47}, "dipole_moment_D": 1.27, "highest_filled_level_eV": -6.19, "orbital_gap_eV": 5.99, "zero_point_energy_kJ_per_mol": 518.2, "entropy_at_298_K_J_per_mol_K": 402, "strongest_harmonic_infrared_bands_[cm⁻¹,km/mol]": [[3034, 92], [3046, 33], [3103, 69], [3122, 54], [3129, 34]], "atoms_Å": "P 0.000 0.000 0.000; C -1.526 -0.023 -1.028; H -2.442 -0.134 -0.444; H -1.471 -0.823 -1.767; H -1.577 0.921 -1.574; C -0.495 1.301 1.203; H -0.502 2.259 0.680; H 0.242 1.374 2.004; H -1.483 1.137 1.638; C 1.003 -1.581 2.001; C -0.160 -1.575 1.011; C 0.009 -2.741 0.040; C -1.475 -1.721 1.764; H 1.021 -2.526 2.552; H 1.961 -1.470 1.487; H 0.916 -0.776 2.733; H 0.930 -2.646 -0.539; H 0.055 -3.685 0.593; H -0.826 -2.811 -0.659; H -1.616 -0.924 2.497; H -2.334 -1.723 1.092; H -1.487 -2.670 2.311"}}, {"species": "PMe2", "name": "dimethylphosphorus", "formula": "C2H6P", "spin": "doublet", "⟨S²⟩_in_ωB97M-V": 0.753, "starts_relaxed": {"by the learned potential": 16, "by DFT, until clearly higher": 1}, "in_PBE0-D3(BJ)": {"bonds_to_the_centre": [{"ligand": "Me", "count": 2, "distances_Å": {"P–C": 1.839}, "bond_order": 1.02, "relaxed_force_constant_N_per_m": 285, "ligand's_intrinsic_charge_e": -0.17}], "angles_degrees": {"C–P–C": [98]}, "centre's_charge_e": {"intrinsic": 0.34, "Bader": 1.01}, "centre's_intrinsic_spin_population": 0.97, "dipole_moment_D": 1.52, "highest_filled_level_eV": -5.94, "orbital_gap_eV": 3.81, "zero_point_energy_kJ_per_mol": 193.1, "entropy_at_298_K_J_per_mol_K": 293, "strongest_harmonic_infrared_bands_[cm⁻¹,km/mol]": [[718, 21], [967, 27], [1459, 22], [3030, 22], [3103, 15]], "atoms_Å": "P 0.000 0.000 0.000; C 0.549 -0.385 -1.713; H -0.306 -0.633 -2.349; H 1.062 0.476 -2.142; H 1.233 -1.237 -1.720; C -0.792 -1.613 0.393; H -1.197 -1.593 1.405; H -0.068 -2.429 0.323; H -1.608 -1.826 -0.304"}}, {"species": "tBu", "name": "tert-butyl radical", "formula": "C4H9", "smiles": "C[C](C)C", "spin": "doublet", "⟨S²⟩_in_ωB97M-V": 0.754}], "run_times": ["search over shapes, conformers and spins, with the learned potential OrbMol-v2, 3 runs (9 to 22 atoms): 9 to 49 s each on 4 vCPUs (AMD EPYC).", "PBE0-D3(BJ) relaxations and vibrations, in the DFT code (22 atoms): 112 s on 8 vCPUs (AMD EPYC).", "single points in four functionals, with PBE0's charges and bond orders, in the DFT code (22 atoms): 65 s on 8 vCPUs (AMD EPYC).", "PBE0-D3(BJ) relaxations and vibrations, in the DFT code, 2 runs (9 to 13 atoms): 42 to 53 s each on 4 vCPUs (AMD EPYC).", "single points in four functionals, with PBE0's charges and bond orders, in the DFT code, 2 runs (9 to 13 atoms): 39 to 57 s each on 4 vCPUs (AMD EPYC).", "CCSD(T) in a triple-zeta basis, and MP2 in a quadruple-zeta one, in the DFT code (22 atoms): 390 s on 16 vCPUs (AMD EPYC).", "CCSD(T) in a triple-zeta basis, and MP2 in a quadruple-zeta one, in the DFT code, 2 runs (9 to 13 atoms): 36 to 83 s each on 8 vCPUs (AMD EPYC).", "PBE0-D3(BJ) single points of the two unrelaxed fragments, in the DFT code (9 atoms): 6 s on 4 vCPUs (AMD EPYC)."]}